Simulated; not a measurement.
{"formula": "Mg2RhAu3", "space_group": "Pm", "property": "Mössbauer parameters", "of": {"nucleus": "197Au"}, "method": {"name": "r²SCAN", "program": "dft", "known_error": "Those of linear gold(I) were 11 to 38% too small, and those of square-planar gold(III) up to 1.9 mm/s off, most of all where the measured one is near zero."}, "notes": ["Spin–orbit coupling is left out, which can move the gradients at and beside Au. In our tests it moved some heavy elements' by next to nothing, and Bi's in Bi₂Se₃ by over half.", "Where the asymmetry is near 1, the signs and Vzz's axis say little."], "values": {"sites": {"Au1": {"isomer_shift_mm_per_s": null, "quadrupole_splitting_mm_per_s": 0.99, "Vzz_1e21_V_per_m2": 8.22, "asymmetry": 0.94, "Vzz_axis": "along b"}, "Au2": {"isomer_shift_mm_per_s": null, "quadrupole_splitting_mm_per_s": -0.58, "Vzz_1e21_V_per_m2": -5.2, "asymmetry": 0.57, "Vzz_axis": "along b"}, "Au3": {"isomer_shift_mm_per_s": null, "quadrupole_splitting_mm_per_s": 0.79, "Vzz_1e21_V_per_m2": 7.14, "asymmetry": 0.54, "Vzz_axis": "at 81° to its shortest bond (to Rh)"}}}, "structure": {"cell": {"a": 4.943, "b": 4.68, "c": 4.989, "beta": 119.73}, "sites": [["Mg", "1a", 0, 0, 0], ["Mg", "1b", 0.3845, 0.5, 0.9982], ["Rh", "1a", 0.6855, 0, 0.3332], ["Au", "1a", 0.3457, 0, 0.6742], ["Au", "1b", 0.0222, 0.5, 0.3157], ["Au", "1b", 0.693, 0.5, 0.649]], "relaxed_in": "r²SCAN", "starting_structure": "a calculated one from the Open Quantum Materials Database"}, "ground_state": {"method": "r²SCAN", "program": "dft", "energy_above_hull_meV_per_atom": 94, "magnetic_order": "none"}, "notes_on_the_results": {"notes": ["The parameters are for atoms at rest. Velocities are for the γ ray of 77.3 keV. The splitting has the sign of eQVzz, for the ground level's tabulated quadrupole moment Q of +547 mb (Stone, IAEA, INDC(NDS)-0833, 2021). A site's number counts its element's sites in the structure's order.", "At Au1 the isomer shift comes out as +2.11 mm/s.", "At Au2 the isomer shift comes out as +2.37 mm/s.", "At Au3 the isomer shift comes out as +2.41 mm/s.", "By Löwdin's projections in the DFT code, Au1's d orbitals hold 9.80 electrons, and dxy + dx²−y² − (dxz + dyz)/2 − dz² is 0.00, with z along the axis of Vzz; Au2's d orbitals hold 9.79 electrons, and dxy + dx²−y² − (dxz + dyz)/2 − dz² is +0.01, with z along the axis of Vzz; Au3's d orbitals hold 9.78 electrons, and dxy + dx²−y² − (dxz + dyz)/2 − dz² is −0.01, with z along the axis of Vzz. These counts move charge from anions to cations, so they compare only between sites with like neighbours, and to about 0.03 electron. A positive imbalance makes Vzz more positive, but uneven p orbitals, which aren't counted, often outweigh it.", "The isomer shift is against a source in Pt, from the density at the nucleus by a straight line that is fitted to the measured shifts of 12 sites. It misses those by nearly a fifth of their range, so the shift isn't given as a value."]}, "run_times": {"this_property": ["r²SCAN single point with electric field gradients (6 atoms, 4,000 k-points): 80 s on 16 vCPUs (Intel Xeon).", "r²SCAN single point with electric field gradients on a coarser k-mesh as a check (6 atoms, 2,002 k-points): 3.1 min on 4 vCPUs (Intel Xeon).", "r²SCAN single point (6 atoms, 900 k-points): 53 s on 4 vCPUs (AMD EPYC).", "Together these used 37 vCPU-minutes."]}}